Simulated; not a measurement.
{"formula": "Mg3In2Sn4", "space_group": "C2/m", "property": "Bader charges", "method": {"name": "r²SCAN, with Bader's analysis of the density", "program": "our DFT code", "known_error": "In our tests on over 100 crystals, our DFT code's and VASP's mean charges of an element differed by 0.01 e in the median, and by about 0.3 e at most, in perchlorates, where our DFT code's match a calculation with all the electrons."}, "notes": ["Sites are numbered by element in the order of the structure's list, and are given only where an element's atoms differ by 0.05 e or more.", "A Bader charge is not an oxidation state: in a salt it's usually smaller, and in an alloy it also counts how the atoms share the space.", "Our own script averages the atoms' charges, and gives any maximum of the density on a bond between two like atoms of a non-metal or metalloid to those atoms.", "Electrons between the atoms, as in an electride, count as an atom's unless the density has a maximum there.", "The values leave out spin–orbit coupling.", "The remaining notes are on the crystal's structure and ground state.", "r²SCAN puts grey tin, the reference for Sn, about 0.1 eV per atom too far below white tin, the metal (against the real difference in Mehl et al., arXiv:2010.07168). So a metal's formation energy can be about 0.1 eV too high for each Sn atom, as our fit to measured intermetallics also finds, with a wide scatter. That changes its energy above the hull only where elemental Sn is a competing phase."], "structure": {"cell": {"a": 10.338, "b": 4.46, "c": 10.097, "beta": 107.65}, "sites": [["Mg", "2a", 0, 0, 0], ["Mg", "4i", 0.3371, 0, 0.4349], ["In", "4i", 0.3295, 0, 0.7718], ["Sn", "4i", 0.0205, 0, 0.3508], ["Sn", "4i", 0.3351, 0, 0.1069]], "relaxed_in": "r²SCAN", "starting_structure": "a calculated one from the Alexandria database"}, "values": {"mean_charges_e": {"Mg": 1.44, "In": -0.34, "Sn": -0.91}, "charges_of_unlike_sites_e": {"Sn1": -1.18, "Sn2": -0.64}, "mean_basin_volumes_Å3": {"Mg": 8.4, "In": 28.9, "Sn": 34.7}}, "ground_state": {"method": "r²SCAN", "program": "our DFT code", "energy_above_hull_meV_per_atom": 132, "magnetic_order": "none"}, "run_times": {"this_property": ["Our DFT code, r²SCAN single point with Bader charges (9 atoms, 480 k-points): 21 s on 16 vCPUs (AMD EPYC)."]}}